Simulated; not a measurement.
{"formula": "CsScO2", "space_group": "I-42d", "property": "band gap", "method": {"name": "HSE06, without phonons or spin–orbit coupling, but for the values that name the coupling", "program": "dft", "known_error": "In our tests on crystals other than halides to which it gave 4 to 6 eV, HSE06 missed 14 measured band gaps by 0.4 eV on average, nearly always too narrow, and 28 edges of absorption by as much, either way."}, "structure": {"cell": {"a": 6.155, "c": 8.75}, "sites": [["Cs", "4a", 0, 0, 0], ["Sc", "4b", 0, 0, 0.5], ["O", "8d", 0.403, 0.25, 0.125]], "relaxed_in": "r²SCAN", "starting_structure": "a calculated one from the Alexandria database"}, "values": {"band_gap_eV": 5.23, "gap_type": "direct", "valence_top_at": "Γ", "conduction_bottom_at": "Γ", "least_direct_gap_eV": 5.23, "band_gap_with_spin_orbit_eV": 5.22}, "ground_state": {"method": "r²SCAN", "program": "dft", "energy_above_hull_meV_per_atom": 0, "band_gap_eV": 4.49, "magnetic_order": "none"}, "notes_on_the_results": {"notes": ["The gap with spin–orbit coupling is HSE06's, less the 0.01 eV that the coupling takes from the gap in r²SCAN on this structure."]}, "run_times": {"this_property": ["HSE06 single point with band energies (8 atoms, 3×3×3 k-mesh, bands at 4 k-points): 11 s on 16 vCPUs (AMD EPYC).", "r²SCAN+SOC single point with band energies (8 atoms, 75 k-points, with a search for the band edges over many further k-points): 17 s on 16 vCPUs (AMD EPYC).", "Together these used 7.5 vCPU-minutes.", "Of these, the runs added for a study of the band edges with spin–orbit coupling (methods run: r²SCAN+SOC) used 4.5 vCPU-minutes.", "A calculation may also rest on runs that weren't added for it."]}}